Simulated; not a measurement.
{"formula": "TmFeO3", "space_group": "Pnma", "property": "relaxed structure and ground state", "method": {"name": "PBE0", "program": "our DFT code", "in_general": "The crystal is relaxed with density functional theory in our DFT code, a plane-wave PAW code, using PBE0, a hybrid functional with a quarter of exact exchange, with spin. DFT starts from a learned potential's guess (PET-MAD or PET-OMat) where that lies near the starting structure, and from the starting structure too where the guess goes far. A few collinear magnetic orders are tried wherever a moment survives, and the relaxation keeps the starting symmetry unless such an order lowers it. All this is at 0 K, for perfectly ordered crystals, without zero-point energy, spin–orbit coupling, a Hubbard U or long-range dispersion forces. Here r²SCAN relaxes each crystal first and searches its magnetic orders. PBE0 then relaxes it again on a coarser k-mesh, and its energy is corrected to the usual mesh by the change that r²SCAN shows between the two. In HSE06, where we tested it, that leaves an error of about 2 meV per atom in an insulator, and up to 20 in a metal. Where both functionals give a crystal no moments and a gap of over 0.15 eV, and r²SCAN shows that the coarser mesh displaces its structure, that is corrected in the same way.", "caveats": ["Holding 4f in the core can leave false steps in formation energy against La and Lu, which keep it in the valence. We haven't measured them in PBE0. A frozen 4f shell overstates the lanthanides' contraction. In our r²SCAN tests against measured cells, insulators' volumes were typically 2% too large with Pr or Nd and 1 to 2% too small with Dy to Tm, against 0.5% too large with Y, La or Lu.", "Our PAW files hold the 4f electrons of Tm in the core, as those of a trivalent ion, so its 4f moments and levels are left out unless a method treats that shell by name."]}, "notes": ["Tm is calculated as trivalent, with its 4f electrons held in the core, so their moment and levels are left out. Its PAW file is pslibrary's, regenerated by Quantum ESPRESSO 7.5's atomic code with an added f projector that was set by agreement with VASP.", "Holding 4f in the core can leave false steps in formation energy against La and Lu, which keep it in the valence. We haven't measured them in PBE0. A frozen 4f shell overstates the lanthanides' contraction. In our r²SCAN tests against measured cells, insulators' volumes were typically 2% too large with Pr or Nd and 1 to 2% too small with Dy to Tm, against 0.5% too large with Y, La or Lu."], "structure": {"cell": {"a": 5.542, "b": 7.564, "c": 5.205}, "sites": [["Tm", "4c", 0.0712, 0.25, 0.4788], ["Fe", "4a", 0, 0, 0], ["O", "4c", 0.4537, 0.25, 0.6211], ["O", "8d", 0.1936, 0.562, 0.6909]], "relaxed_in": "PBE0", "starting_structure": "a measured one from the Crystallography Open Database", "before_relaxation": {"space_group": "Pnma", "cell": {"a": 5.576, "b": 7.584, "c": 5.251}, "sites": [["Tm", "4c", 0.0691, 0.25, 0.481], ["Fe", "4a", 0, 0, 0], ["O", "4c", 0.4559, 0.25, 0.6148], ["O", "8d", 0.1943, 0.5587, 0.6907]]}}, "values": {"volume_Å3_per_atom": 10.91, "density_g_per_cm3": 8.3, "band_gap_eV": 4.43, "least_direct_gap_eV": 4.43, "magnetic_order_without_4f_moments": "antiferromagnetic", "net_spin_moment_without_4f_moments_μB_per_formula_unit": 0.0, "largest_atomic_spin_moment_without_4f_moments_μB": 3.98}, "measured": ["Measured at an unlisted temperature: a = 5.576 Å, b = 7.584 Å and c = 5.251 Å (Marezio et al., Acta Crystallographica B 26, 2008, 1970; COD 2107088). The relaxed volume is 1.7% smaller. In the measured cell, the relaxed fractional coordinates put every atom within 0.04 Å of its measured place."], "notes_on_the_results": {"notes": ["Relaxed TmFeO₃: space group Pnma, 20 atoms in the primitive cell, 10.91 Å³ per atom, 8.30 g/cm³", "Neighbours: Tm has 8 O at 2.18 to 2.69 Å [1 more O at 3.19 Å]. Fe has 6 O (2 at 1.99, 2 at 2.01 and 2 at 2.02 Å) [FeO₆ octahedron]. O1 has 2 Fe at 2.01 Å and 2 Tm at 2.18 and 2.25 Å. O2 has 2 Fe at 1.99 and 2.02 Å (143° apart) and 3 Tm (1 at 2.23, 1 at 2.44 and 1 at 2.69 Å). The shortest Tm–Fe distance is 3.04 Å, Tm–Tm 3.65 Å and Fe–Fe 3.78 Å.", "Formation energy: −2.810 eV per atom, from hcp Tm (space group P6_3/mmc, with weak antiferromagnetic 5d moments in PBE0), ferromagnetic bcc Fe (space group Im-3m) and O₂ molecules.", "Magnetism: antiferromagnetic, with no net moment. Spins are opposed in all of the Fe–Fe pairs at 3.78 Å and in all at 3.80 Å. The spins form alternating (110) layers, 2.2 Å apart. The pairs that O bridges at over 140° are Fe–O–Fe at 3.78 Å (140°) and 3.80 Å (143°), all opposed. The moments within atomic spheres, whose radii are about 0.4 of each atom's shortest bond and so grow with it, are Fe ±3.98 μB. Tm's 4f moment is left out, since its 4f electrons are held in the core. r²SCAN searched the magnetic orders from 18 collinear starts, and its best with opposed spins was then relaxed in PBE0, as were parallel spins. In PBE0 it lies 185 meV per Fe below them. In r²SCAN itself, the best order with opposed spins lies 278 meV per Fe below parallel spins.", "r²SCAN had relaxed the crystal to 10.88 Å³ per atom.", "Band gap (PBE0): 4.43 eV, direct, at the zone-boundary point k = (0, 0.5, 0.5). On this structure r²SCAN's gap is 1.65 eV, and direct. Here k is in the reciprocal axes of the conventional cell."]}, "run_times": {"this_calculation": ["Our DFT code, r²SCAN single point, 7 runs (20 atoms): from 11 s (24 k-points, spin-polarised) to 27 s (64 k-points, spin-polarised, light settings) on 4 vCPUs, summing to 2.0 min.", "Our DFT code, r²SCAN single point, 21 runs (spin-polarised): from 5 s (20 atoms, 72 k-points, light settings) to 69 s (40 atoms, 32 k-points, light settings) on 16 vCPUs, summing to 7.6 min.", "Our DFT code, r²SCAN relaxation, 2 runs (20 atoms, spin-polarised): 11 s (54 k-points, 7 steps) and 16 s (90 k-points, 5 steps) on 16 vCPUs (AMD EPYC).", "Our DFT code, PBE0 single point, 4 runs (20 atoms, 24 k-points, spin-polarised): 84 s to 3.1 min each on 16 vCPUs, summing to 8.0 min.", "Our DFT code, PBEsol+U single point, 2 runs (20 atoms, 18 k-points, spin-polarised): 14 to 15 s each on 4 vCPUs (Intel Xeon).", "Our DFT code, PBE0 relaxation, 2 runs (20 atoms, 24 k-points, spin-polarised, 5 steps): 6.4 to 8.4 min each on 16 vCPUs (Intel Xeon).", "Our DFT code, r²SCAN single point with band energies, 2 runs (20 atoms, 200 k-points, spin-polarised): 13 s (bands at 5 k-points) and 18 s (bands at 102 k-points) on 16 vCPUs (AMD EPYC).", "Our DFT code, PBE0 single point with band energies (20 atoms, 32 k-points, bands at 1 k-point, spin-polarised): 3.9 min on 16 vCPUs (Intel Xeon).", "Together these used 9.6 vCPU-hours."]}}